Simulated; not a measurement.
{"material": "amorphous SiO₂/largely crystalline HfO₂ with an oxide layer of 75% Mg and 25% Sr", "family": "dipole layers between amorphous silica and largely crystalline hafnia", "design": {"dopant": "Sr", "codopant": "Mg", "share": 75}, "added_cations_1e14_per_cm2": {"Mg": 5.44, "Sr": 1.81}, "method": "Learned potentials made this structure. NEP89 quenched the two films, and PET-MAD relaxed them, and then, with every mass set to 25 u, melted the middle of the stack at 5000 K, held it at 3200 K for 4.5 ps, cooled it to 1400 K in 9 ps and then to 100 K, and relaxed it. r²SCAN at 500 eV (PAW, Γ point, dipole correction) then relaxed it for up to 12 steps, towards 0.12 eV/Å. Atoms tagged 0 stayed where the potentials put them, and those tagged 2 moved as one body. The undoped stacks' and crystalline oxides' values were calculated beforehand in the DFT code, with the same PAW files. A threshold shift is the vacuum step of a blank, which is the same stack with a layer of HfO₂, less this stack's.", "check_against_measurements": "This method missed its check: for six elements, differences between mean shifts were 0.32 V off, where 0.25 was allowed and predicting no change gives 0.44. That supports a large change's direction, and not its size. The other quantities are unchecked. Measured with Sr alone, in other stacks: the most negative of five caps of unknown dose (Kirsch et al., Applied Physics Letters, 2008), whose shifts were 0.25 to 0.6 V in size (Sivasubramani et al., VLSI Symposium 2007).", "limits": "There is no silicon channel, gate metal or fixed charge, and the layer was put at the interface by hand. The potentials have no explicit long-range electrostatics. PET-MAD's energies favour large dipoles more than r²SCAN's do, so it probably exaggerates differences between layers. The slab's free faces can set its gap. The melt's height is fixed by an assumed volume for each oxide, which the added thickness mostly repeats.", "note": "This is one small glass. Its step scatters from glass to glass by 0.6 to 1.2 V, depending on the layer, so only the mean of many is a prediction. A state's shares are as the DFT code divides it among the atoms, and another division would give other shares.", "zero_of_the_shifts": "The blank only adds HfO₂ to HfO₂, which should shift nothing, yet its vacuum step lies 0.26 ± 0.05 V from that of the stack with no layer, for an unknown cause. So the zero of these shifts is unsure by about that much, and those from the blank were mostly more negative than the measured ones.", "threshold_shift_of_all_cells_V": {"mean": -0.595, "standard_error": 0.08, "cells": 128, "mean_from_the_stack_with_no_layer": -0.33}, "r2SCAN": {"vacuum_step_hafnia_less_silica_eV": -1.057, "slab_gap_eV": 4.51, "highest_filled_state_shares": {"Si": 0.0, "O": 0.94, "Hf": 0.04, "Sr": 0.0, "Mg": 0.02}, "lowest_empty_state_shares": {"Si": 0.0, "O": 0.4, "Hf": 0.6, "Sr": 0.0, "Mg": 0.0}, "threshold_shift_V": -0.471, "largest_force_left_eV_per_angstrom": 0.061, "dopants": {"Mg": {"effective_coordination_number": 4.7, "oxygen_bond_angstrom": 2.035, "share_of_its_oxygens_on_Si": 0.32, "share_of_its_oxygens_on_Hf": 0.82}, "Sr": {"effective_coordination_number": 5.56, "oxygen_bond_angstrom": 2.543, "share_of_its_oxygens_on_Si": 0.4, "share_of_its_oxygens_on_Hf": 0.8}}, "Si_O_Si_bridges": 42, "oxygens_on_one_Si": 12, "O_O_bonds": 0}, "structure_from_the_learned_potentials": {"cell_angstrom": [10.5, 10.5, 28.0], "elements": "Si O O O O O O O O O Si O Si O O Si Si Si O O O O Si O O O O O Si O O Si O O O Si Si O O O O O O O O Si O Si O O Si Si Si O Si Si Si Si O O Si O O Si O O O Si O O Si O O O Hf Hf Hf O O Hf Hf O O O O Hf O O O Hf O O Hf O O O Hf O O Hf Hf Hf O Hf O O O O Hf O Hf O O O Hf Hf O O O O Hf O Hf O Hf O O O O Hf O O O O O O O Hf O O O O Hf Hf Sr Mg O O Mg Mg O O O Sr Mg Mg O O O Mg", "tags": "1011111110001011000010010010010011111100010010001011111110001100110001112112111111112222111212121212212112212222211121222121221212221121112112221111111111111111", "positions_angstrom": [[6.415, 4.097, 11.893], [1.604, 3.578, 8.524], [8.808, 1.468, 9.86], [0.858, 2.356, 10.607], [7.647, 4.934, 12.493], [7.888, 9.568, 9.538], [7.45, 0.177, 11.769], [5.938, 4.933, 10.514], [5.241, 9.839, 10.507], [5.848, 6.997, 8.887], [1.526, 3.075, 6.991], [8.261, 9.441, 5.259], [8.096, 1.63, 11.318], [1.726, 1.472, 6.925], [0.034, 5.005, 10.15], [10.483, 6.614, 10.614], [8.939, 3.014, 5.906], [4.393, 4.19, 6.933], [9.164, 0.213, 7.383], [5.529, 4.785, 5.874], [3.104, 0.883, 10.011], [5.599, 0.946, 6.088], [9.341, 0.075, 5.765], [9.483, 6.906, 11.877], [7.541, 5.536, 7.444], [2.897, 3.779, 6.327], [3.272, 3.375, 14.666], [0.413, 10.182, 5.503], [8.28, 0.438, 8.703], [1.893, 9.686, 14.481], [4.138, 5.215, 8.165], [7.196, 8.347, 5.892], [1.428, 6.774, 11.413], [6.982, 8.246, 11.67], [0.708, 10.272, 10.092], [0.949, 10.478, 13.505], [1.304, 8.983, 9.287], [5.281, 3.883, 13.028], [1.435, 9.415, 7.743], [3.192, 10.084, 5.855], [8.231, 4.339, 5.202], [9.137, 2.004, 12.471], [5.116, 2.912, 7.628], [6.744, 0.899, 8.418], [8.411, 6.655, 9.571], [7.1, 5.345, 5.884], [7.702, 2.66, 6.929], [7.386, 6.855, 8.388], [2.866, 8.813, 9.775], [7.171, 6.848, 5.204], [1.186, 3.851, 10.06], [4.888, 5.818, 9.545], [1.631, 0.947, 10.74], [6.872, 2.66, 11.294], [3.93, 10.031, 9.586], [9.806, 2.47, 13.846], [6.793, 9.543, 10.736], [1.708, 10.411, 6.487], [7.702, 8.119, 7.421], [9.097, 1.572, 5.114], [4.88, 3.765, 14.625], [2.721, 5.734, 13.331], [4.488, 10.1, 8.084], [6.295, 1.896, 7.226], [0.315, 7.728, 9.437], [1.856, 0.629, 12.308], [5.653, 8.899, 5.909], [4.717, 10.113, 6.475], [10.487, 3.394, 6.416], [2.4, 4.325, 11.034], [2.664, 5.802, 11.687], [3.901, 6.344, 10.732], [4.828, 5.94, 22.886], [5.071, 5.199, 15.409], [5.491, 5.75, 17.323], [6.266, 9.443, 21.359], [10.093, 1.92, 16.778], [9.051, 2.487, 18.379], [8.841, 0.319, 16.948], [7.749, 0.575, 18.724], [2.526, 7.876, 18.769], [7.624, 9.886, 14.585], [6.577, 2.42, 19.258], [6.49, 9.357, 19.225], [2.386, 5.942, 22.835], [1.016, 2.442, 21.354], [10.078, 9.441, 22.886], [5.152, 0.692, 21.068], [6.608, 5.972, 19.2], [1.655, 4.597, 14.811], [8.961, 9.43, 19.106], [10.401, 7.692, 21.071], [5.237, 9.248, 17.472], [5.153, 7.69, 21.072], [1.372, 8.013, 17.147], [10.402, 4.192, 21.07], [8.398, 8.893, 13.086], [2.386, 2.442, 22.827], [8.294, 7.324, 14.213], [8.932, 4.19, 22.463], [6.269, 2.441, 21.364], [7.925, 4.142, 18.82], [10.078, 5.941, 22.886], [8.011, 7.671, 18.771], [3.638, 9.706, 18.593], [5.152, 4.19, 21.072], [2.428, 0.689, 20.872], [0.93, 3.475, 16.582], [1.017, 5.942, 21.36], [2.386, 9.445, 22.832], [3.68, 4.189, 22.46], [7.637, 2.444, 22.842], [7.68, 4.187, 20.879], [4.522, 9.46, 15.709], [2.329, 4.065, 18.192], [0.208, 6.358, 17.102], [7.68, 0.697, 20.879], [3.434, 2.053, 17.717], [7.679, 7.691, 20.878], [4.827, 9.44, 22.883], [3.68, 0.69, 22.457], [1.313, 2.534, 19.225], [6.266, 5.94, 21.362], [5.579, 2.469, 15.359], [3.681, 7.69, 22.461], [7.637, 9.445, 22.832], [6.68, 7.691, 17.125], [2.43, 4.193, 20.873], [9.173, 5.749, 18.447], [8.931, 7.691, 22.462], [10.08, 2.44, 22.883], [10.401, 0.691, 21.068], [4.168, 7.345, 17.712], [2.246, 5.516, 16.509], [4.827, 2.439, 22.886], [4.255, 4.462, 18.182], [1.039, 0.576, 17.178], [2.289, 0.778, 18.764], [7.637, 5.942, 22.834], [1.228, 9.443, 19.29], [1.478, 5.929, 18.963], [2.429, 7.691, 20.877], [1.017, 9.442, 21.358], [8.932, 0.691, 22.462], [3.266, 1.004, 15.376], [7.637, 6.442, 11.258], [6.806, 4.187, 17.237], [9.32, 7.875, 17.085], [5.384, 2.596, 17.586], [9.277, 5.742, 13.574], [0.46, 1.38, 14.346], [10.497, 3.918, 13.67], [0.096, 5.984, 15.162], [2.991, 7.706, 15.119], [7.191, 1.077, 15.512], [10.388, 9.467, 17.689], [6.244, 0.61, 17.286], [10.176, 9.709, 12.943], [8.813, 2.402, 15.143], [7.948, 8.338, 15.78]]}, "structure_after_r2SCAN": {"cell_angstrom": [10.5, 10.5, 28.0], "elements": "Si O O O O O O O O O Si O Si O O Si Si Si O O O O Si O O O O O Si O O Si O O O Si Si O O O O O O O O Si O Si O O Si Si Si O Si Si Si Si O O Si O O Si O O O Si O O Si O O O Hf Hf Hf O O Hf Hf O O O O Hf O O O Hf O O Hf O O O Hf O O Hf Hf Hf O Hf O O O O Hf O Hf O O O Hf Hf O O O O Hf O Hf O Hf O O O O Hf O O O O O O O Hf O O O O Hf Hf Sr Mg O O Mg Mg O O O Sr Mg Mg O O O Mg", "tags": "1011111110001011000010010010010011111100010010001011111110001100110001112112111111112222111212121212212112212222211121222121221212221121112112221111111111111111", "positions_angstrom": [[6.552, 4.097, 11.806], [1.604, 3.578, 8.524], [8.896, 1.452, 9.816], [0.957, 2.382, 10.654], [7.763, 4.949, 12.438], [7.908, 9.567, 9.537], [7.537, 0.187, 11.752], [6.006, 4.888, 10.439], [5.293, 9.838, 10.534], [5.848, 6.997, 8.887], [1.526, 3.075, 6.991], [8.261, 9.441, 5.259], [8.225, 1.608, 11.288], [1.726, 1.472, 6.925], [0.144, 5.033, 10.2], [10.662, 6.625, 10.68], [8.939, 3.014, 5.906], [4.393, 4.19, 6.933], [9.164, 0.213, 7.383], [5.529, 4.785, 5.874], [3.188, 0.925, 9.973], [5.599, 0.946, 6.088], [9.341, 0.075, 5.765], [9.591, 6.932, 11.864], [7.541, 5.536, 7.444], [2.897, 3.779, 6.327], [3.552, 3.312, 14.624], [0.413, 10.182, 5.503], [8.28, 0.438, 8.703], [2.173, 9.603, 14.395], [4.138, 5.215, 8.165], [7.196, 8.347, 5.892], [1.568, 6.759, 11.507], [7.065, 8.241, 11.693], [0.783, 10.316, 10.091], [1.188, 10.388, 13.454], [1.365, 9.015, 9.297], [5.414, 3.853, 12.917], [1.435, 9.415, 7.743], [3.192, 10.084, 5.855], [8.231, 4.339, 5.202], [9.292, 1.937, 12.431], [5.116, 2.912, 7.628], [6.744, 0.899, 8.418], [8.422, 6.674, 9.543], [7.1, 5.345, 5.884], [7.702, 2.66, 6.929], [7.386, 6.855, 8.388], [2.918, 8.842, 9.795], [7.171, 6.848, 5.204], [1.271, 3.862, 10.07], [4.939, 5.796, 9.522], [1.735, 0.973, 10.728], [7.04, 2.669, 11.235], [3.993, 10.049, 9.598], [10.03, 2.411, 13.766], [6.849, 9.54, 10.763], [1.708, 10.411, 6.487], [7.702, 8.119, 7.421], [9.097, 1.572, 5.114], [5.14, 3.735, 14.529], [2.973, 5.668, 13.296], [4.488, 10.1, 8.084], [6.295, 1.896, 7.226], [0.427, 7.73, 9.502], [2.044, 0.622, 12.274], [5.653, 8.899, 5.909], [4.717, 10.113, 6.475], [10.487, 3.394, 6.416], [2.54, 4.34, 10.966], [2.823, 5.782, 11.678], [4.017, 6.375, 10.729], [5.334, 5.873, 22.74], [5.418, 5.162, 15.283], [5.967, 5.707, 17.175], [6.773, 9.376, 21.213], [10.505, 1.762, 16.588], [9.468, 2.344, 18.196], [9.323, 0.104, 16.785], [8.226, 0.501, 18.577], [3.016, 7.813, 18.626], [7.944, 9.963, 14.455], [7.036, 2.365, 19.112], [6.955, 9.296, 19.071], [2.893, 5.875, 22.688], [1.523, 2.375, 21.208], [10.585, 9.375, 22.74], [5.658, 0.626, 20.922], [7.072, 5.902, 19.041], [1.911, 4.501, 14.721], [9.432, 9.374, 19.011], [10.907, 7.625, 20.925], [5.7, 9.204, 17.299], [5.659, 7.624, 20.926], [1.851, 7.926, 17.024], [10.909, 4.126, 20.924], [8.614, 8.857, 13.005], [2.893, 2.376, 22.681], [8.602, 7.392, 14.249], [9.439, 4.124, 22.317], [6.776, 2.375, 21.218], [8.379, 4.046, 18.662], [10.585, 5.874, 22.739], [8.464, 7.62, 18.643], [4.118, 9.643, 18.448], [5.658, 4.124, 20.925], [2.934, 0.623, 20.726], [1.302, 3.349, 16.475], [1.524, 5.876, 21.214], [2.893, 9.379, 22.686], [4.186, 4.123, 22.314], [8.144, 2.378, 22.696], [8.187, 4.12, 20.733], [4.921, 9.444, 15.565], [2.78, 3.988, 18.05], [0.633, 6.28, 17.024], [8.186, 0.63, 20.733], [3.887, 2.004, 17.577], [8.185, 7.625, 20.732], [5.334, 9.374, 22.737], [4.187, 0.623, 22.311], [1.792, 2.462, 19.097], [6.773, 5.874, 21.215], [5.892, 2.45, 15.216], [4.188, 7.623, 22.315], [8.143, 9.378, 22.686], [7.166, 7.689, 16.977], [2.936, 4.126, 20.727], [9.631, 5.648, 18.339], [9.438, 7.624, 22.316], [10.587, 2.374, 22.737], [10.907, 0.624, 20.922], [4.632, 7.29, 17.528], [2.583, 5.425, 16.383], [5.334, 2.372, 22.74], [4.704, 4.427, 18.01], [1.515, 0.499, 17.038], [2.765, 0.716, 18.623], [8.144, 5.876, 22.688], [1.719, 9.376, 19.15], [1.953, 5.865, 18.856], [2.936, 7.624, 20.731], [1.523, 9.375, 21.212], [9.439, 0.624, 22.316], [3.609, 0.923, 15.243], [7.752, 6.463, 11.242], [7.262, 4.128, 17.071], [9.807, 7.812, 17.025], [5.82, 2.561, 17.457], [9.453, 5.743, 13.594], [0.651, 1.281, 14.3], [10.757, 3.83, 13.558], [0.36, 5.865, 15.108], [3.422, 7.63, 15.004], [7.444, 1.136, 15.317], [10.898, 9.379, 17.605], [6.712, 0.574, 17.134], [10.423, 9.625, 12.871], [9.085, 2.386, 15.091], [8.518, 8.589, 15.776]]}, "run_times": ["melt and quench of 2 cells with the learned potential PET-MAD, 64 runs (160 atoms): 2,382 to 5,599 s each on 4 vCPUs (AMD EPYC, Intel Xeon).", "r²SCAN relaxation, 128 runs (160 atoms): 110 to 929 s each on 16 vCPUs (AMD EPYC, Intel Xeon).", "HSE06 single point, 4 runs (160 atoms): 426 to 671 s each on 16 vCPUs (AMD EPYC)."]}